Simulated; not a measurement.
{"formula": "ErHg3", "space_group": "P6_3/mmc", "property": "electric field gradients and quadrupole couplings", "method": {"name": "r²SCAN", "program": "our DFT code", "known_error": "These runs use's own PAW data, which differ from the ground state's."}, "notes": ["The gradients are for atoms at rest. Vzz is the tensor's principal value of largest size. A coupling is the size of eQVzz/h, for the isotope's tabulated quadrupole moment Q (Stone, IAEA, INDC(NDS)-0833, 2021).", "Spin–orbit coupling is left out, which can move the gradients at and beside Hg. In our tests it moved some heavy elements' by next to nothing, and Bi's in Bi₂Se₃ by over half.", "We haven't compared a gradient at Hg with measurement, so the known error doesn't cover it.", "In our tests on five metals of lanthanides with 4f in the core, each relaxed in both codes, our DFT code's and VASP's gradients at atoms other than the lanthanide and Pt differed by up to a quarter, and small ones and their asymmetries by more.", "Any hyperfine field from the 4f moments of Er is left out.", "The remaining notes are on the crystal's structure and ground state.", "Er is calculated as trivalent, with its 4f electrons held in the core, so their moment and levels are left out. Its PAW file is pslibrary's, regenerated with an added f projector that was set by agreement with VASP.", "The ground state's values with spin–orbit coupling are our DFT code's without it, plus the changes that VASP finds in r²SCAN, since our DFT code can't add it with our PAW files that hold 4f electrons in the core."], "caution": "Some of these results are doubtful; see the notes after them.", "values": {"sites": {"Er": {"Vzz_1e21_V_per_m2": null}, "Hg": {"Vzz_1e21_V_per_m2": 13.7, "asymmetry": 0.97, "isotope": "201Hg", "quadrupole_coupling_size_MHz": 128, "highest_NQR_line_MHz": 73.3}}}, "structure": {"cell": {"a": 6.55, "c": 4.917}, "sites": [["Er", "2c", "1/3", "2/3", 0.25], ["Hg", "6h", 0.8331, 0.6662, 0.25]], "relaxed_in": "r²SCAN", "starting_structure": "a calculated one from the Materials Project"}, "ground_state": {"method": "r²SCAN", "program": "our DFT code", "energy_above_hull_meV_per_atom": 0, "magnetic_order_without_4f_moments": "none"}, "notes_on_the_results": {"notes": ["In 10²¹ V/m², Vzz comes out as +2.66 (asymmetry 0.00) at Er. That isn't given as a value, since the 4f electrons are frozen as a round shell, which leaves out their own gradient.", "Where the asymmetry is near 1, Vzz's sign and axis say little.", "The remaining notes are on the crystal's structure and ground state.", "Learned potentials relaxed some other structures of this formula and put them higher, and DFT didn't calculate them, so one may still be lower."]}, "run_times": {"this_property": ["Our DFT code, r²SCAN single point with electric field gradients (8 atoms, 2,873 k-points): 1.7 min on 4 vCPUs (Intel Xeon).", "Our DFT code, r²SCAN single point with electric field gradients on a coarser k-mesh as a check (8 atoms, 1,300 k-points): 56 s on 4 vCPUs (Intel Xeon).", "Together these used 11 vCPU-minutes."]}}